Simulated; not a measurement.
{"film": "amorphous In–Ga oxide (In:Ga = 1:1)", "defect": "one H in an oxygen vacancy", "method": "Plane-wave PAW DFT in VASP 6.6.1, with the potentials In_d, Ga_d_GW, Zn, O and H, at 450 eV, in a periodic amorphous cell of about 72 metal atoms, made self-consistent at the one k-point (¼, ¼, ¼). Each run begins with a rough one in PBEsol, which in a charged cell gives a BRMIX warning, as it starts from neutral atoms. Every run is a single point at a structure that r²SCAN relaxed in our DFT code, in a cell that a learned potential had quenched. A defect's structure is a minimum from a search about one site. It needn't be the lowest there, nor its charge the stable one. The cell has one defect for about 100 O, and a uniform background cancels any charge. Its O are matched to the perfect film's by the least movement, which also names any vacant site, and a distance from the defect is from the nearest of that site and its H. r²SCAN and LAK are meta-GGAs, and HSE06 is a screened hybrid. A quadrupole coupling, as NMR sees it, is C_Q = eQV_zz/h, where V_zz is the largest principal value in size of the electric field gradient at the nucleus, with the atoms at rest and no spin. η is that tensor's asymmetry, from 0 to 1, and near 1 the sign of C_Q means little. Q is 2.85783 for ²H, −25.58 for ¹⁷O, 772 for ¹¹⁵In, 107 for ⁷¹Ga and 122 for ⁶⁷Zn, in mb (Pyykkö, Mol. Phys. 116, 1328, 2018), the last good to 8%. The cores are frozen, so their polarisation is left out. The atoms described are any H, any hydroxyl's O, the nearest metal to any H on metal and, where electrons are trapped, the nearby metal or pair of metals whose spheres gain most s electrons in r²SCAN. Beside an H, those must also match the metals that hold the electrons in our DFT code. If that leaves no O or no metal, the most changed one is added, which is that within 4 Å whose 1s level the defect moves most, up or down. In, Ga and Zn count as bonded to O within 2.65, 2.35 and 2.5 Å, and to H within 2.45, 2.2 and 2.25, and H to O within 1.3.", "film's_making": "The film is modelled by 8 cubic, periodic and stoichiometric cells of 180 atoms, with no surface and no hydrogen of their own. A learned potential cooled each from a melt, at 10 K/ps from 1,900 to 700 K, at no pressure. r²SCAN relaxed the cells to zero pressure, though a cube keeps a shear stress of about 1 GPa, and aged them: it put a vacancy (neutral, and +2) or a proton at each O, or a hydride beside each metal atom, relaxed, undid that and relaxed again, and kept any form that was over 0.04 eV lower with no O–O or metal–metal bond. A wider search can still find lower ones. A sputtered or ALD film isn't made so, and its structure may differ.", "known_errors": "Against PySCF's r²SCAN with all electrons in 11 small molecules, the gradients at In, Ga and Zn were on average 10 to 12% too small with the usual potentials, and 2 to 4% with semicore ones, which free the next s and p shells. With either they were about 4% too small at O, and 3% too large at H. In four cells of amorphous InGaZnO₄, semicore potentials raised In's by 10%, Ga's by 9% and Zn's by 4%. No value here is corrected for that. In five defects' cells with the usual potentials, a cutoff of 600 eV or four k-points moved an element's in r²SCAN by under 1% on average. No larger cell was tried, and no second code has repeated a film.", "lab_check": "Against seven measured couplings of Zn, Ga and O in crystalline oxides and hydroxides, r²SCAN's median miss was 20%, which misses our bar of 15%, LAK's 20% and HSE06's 18%. r²SCAN's were 20 to 26% too small at three Ga, 43% at the one Zn, and up to 17% too large at three O. With semicore potentials, which we tried afterwards, its median miss was 18%. We found none at In or H, or in a film.", "series": "Quadrupole couplings: single H atoms in oxygen vacancies in amorphous In–Ga oxide (In:Ga = 1:1)", "cell": {"name": "cell 7, site 74", "atoms_with_no_defect": "In36 Ga36 O108", "side_Å": 13.26, "film's_density_g/cm³": 6.02}, "charge": "−1", "hydrogen_is": "H on metal", "metals_about_the_vacant_site_in_the_perfect_film": "In3Ga", "atoms_within_4_Å_of_the_defect_or_described_below,_by_their_numbers_in_this_cell,_xyz_in_Å": "the vacant site: 0.98 -0.20 -0.58; H 179: 0.00 0.00 0.00; Ga 64: 0.54 1.17 -1.11; In 6: -0.50 -2.07 0.16; In 25: 2.10 -0.29 -2.65; O 110: 0.21 0.74 2.26; In 21: 1.97 -0.24 1.62; O 74: 1.18 -2.08 1.27; O 174: 1.13 -2.29 -2.26; O 116: -1.06 1.68 -1.97; O 171: -2.32 -1.18 1.02; O 176: 3.27 1.14 0.58; In 2: -1.97 0.57 2.21; O 144: -1.73 -2.03 -1.42; O 163: 1.17 2.84 -0.16; O 85: -2.37 1.94 0.71; O 122: 3.13 1.64 -2.31; Ga 63: -2.69 1.68 -1.07; O 96: 3.69 -1.62 1.19; O 136: 4.18 -0.74 -2.00; Ga 39: 4.38 0.92 -1.04; Ga 55: -3.38 -1.54 -0.59; O 151: -3.53 0.09 -1.56; Ga 44: 2.68 2.85 1.08; O 120: 0.45 -0.61 -4.40; Ga 36: 1.65 -3.93 -1.58", "about_this_form": ["A wider search in r²SCAN has since found a lower form at this site and charge.", "In r²SCAN this form's highest filled level lies over the conduction edge or within 0.3 eV of it, so in a larger cell the band may take its electrons.", "Its H is bonded as at charge +1, and metals nearby trap the two further electrons. Except in Ga-rich films with no In, such forms nearly always lie over their site's form at +1 in HSE06, even with the Fermi level at the conduction edge."], "nuclei": [{"nucleus": "²H of atom 179", "is": "an H on metal", "neighbours_(and_how_many_O_each_metal_has)": "Ga at 1.70 Å (2 O), In at 2.14 Å (5 O); nearest O at 2.39 and 2.70 Å", "C_Q_MHz": {"r²SCAN": 0.055, "LAK": 0.057, "HSE06": 0.057}, "η": {"r²SCAN": 0.11, "LAK": 0.12, "HSE06": 0.1}}, {"nucleus": "¹⁷O of atom 122", "is": "the most changed O within 4 Å", "neighbours_(and_how_many_O_each_metal_has)": "Ga at 1.81 Å (4 O), Ga at 1.92 Å (5 O), In at 2.22 Å (5 O)", "from_the_defect_Å": 3.31, "in_the_perfect_film": "Ga at 1.87 Å (4 O), Ga at 1.90 Å (4 O), In at 2.12 Å (6 O)", "moved_from_there_Å": 0.94, "in_the_perfect_film_in_r²SCAN": {"C_Q_MHz": 4.01, "η": 0.42}, "C_Q_MHz": {"r²SCAN": -5.37, "LAK": -5.17, "HSE06": -5.59}, "η": {"r²SCAN": 0.99, "LAK": 0.98, "HSE06": 0.98}}, {"nucleus": "⁷¹Ga of atom 64", "is": "a metal with a share of the trapped electrons", "neighbours": "O at 1.89 and 2.03 Å; H at 1.70 Å; nearest metal In at 2.64 Å", "from_the_defect_Å": 1.53, "in_the_perfect_film": "O at 1.85, 1.86, 1.88 and 1.90 Å; nearest metal In at 3.00 Å", "moved_from_there_Å": 0.43, "s_electrons_gained_in_r²SCAN": 0.15, "in_the_perfect_film_in_r²SCAN": {"C_Q_MHz": 15.4, "η": 0.32}, "C_Q_MHz": {"r²SCAN": 16.0, "LAK": -17.8, "HSE06": -17.0}, "η": {"r²SCAN": 0.98, "LAK": 0.92, "HSE06": 0.91}}, {"nucleus": "¹¹⁵In of atom 25", "is": "a metal with a share of the trapped electrons", "neighbours": "O at 2.14, 2.22, 2.23, 2.25 and 2.42 Å; nearest metal Ga at 2.64 Å", "from_the_defect_Å": 2.36, "in_the_perfect_film": "O at 2.10, 2.12, 2.12, 2.14, 2.30 and 2.34 Å; nearest metal Ga at 2.95 Å", "moved_from_there_Å": 0.32, "s_electrons_gained_in_r²SCAN": 0.12, "in_the_perfect_film_in_r²SCAN": {"C_Q_MHz": -151, "η": 0.96}, "C_Q_MHz": {"r²SCAN": -357, "LAK": -367, "HSE06": -380}, "η": {"r²SCAN": 0.95, "LAK": 0.91, "HSE06": 0.93}}], "other_atoms_within_4_Å": {"columns": "the atom (and its neighbours), its distance from the defect in Å, C_Q in MHz in the perfect film in r²SCAN, the same here in r²SCAN, LAK and HSE06, and η here in r²SCAN", "rows": ["In 6 (5 O and 1 H, was 6 O) 2.14 -500 -461 -460 -489 0.20", "O 110 (In2Ga) 2.39 5.03 5.47 5.08 5.75 0.65", "In 21 (5 O, was 6 O) 2.41 115 216 214 229 0.39", "O 74 (In2Ga) 2.64 4.89 5.01 4.61 5.27 0.30", "O 174 (InGa2) 2.68 4.69 4.82 4.53 4.95 0.36", "O 116 (InGa2) 2.79 6.36 5.47 5.09 5.73 0.22", "O 171 (In3Ga) 2.80 -1.79 -2.02 -1.94 -2.08 0.50", "O 176 (InGa2) 2.89 -4.47 4.58 4.32 4.74 0.54", "In 2 (6 O) 3.02 209 206 204 215 0.79", "O 144 (In2Ga) 3.02 2.03 1.82 1.57 1.99 0.37", "O 163 (Ga3) 3.08 7.17 6.97 6.61 7.16 0.15", "O 85 (In2Ga) 3.15 5.67 5.80 5.38 6.05 0.47", "Ga 63 (4 O) 3.35 12.0 10.4 10.3 10.7 0.08", "O 96 (In3) 3.53 4.16 3.28 2.91 3.52 0.86", "O 136 (In3Ga) 3.54 -2.26 -1.84 -1.80 -1.82 0.67", "Ga 39 (5 O, was 4 O) 3.60 12.6 11.5 11.5 11.8 0.47", "Ga 55 (5 O) 3.76 -21.6 -20.7 -20.8 -21.4 0.46", "O 151 (Ga3) 3.86 5.05 5.59 5.38 5.70 0.24", "Ga 44 (4 O) 3.86 16.8 15.2 15.3 15.9 0.67", "O 120 (In2Ga2) 3.87 2.97 4.05 3.94 4.13 0.19", "Ga 36 (4 O) 3.92 18.7 18.2 18.3 18.8 0.24"]}, "run_times": ["r²SCAN ground state, with core levels and field gradients, in VASP, 2 runs (180 atoms): 663 to 809 s each on 16 vCPUs (AMD EPYC).", "LAK ground state, with core levels and field gradients, in VASP (180 atoms): 1,215 s on 16 vCPUs (AMD EPYC).", "HSE06 ground state, with core levels and field gradients, in VASP (180 atoms): 2,645 s on 16 vCPUs (Intel Xeon)."]}